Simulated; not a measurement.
{"title": "On bare amorphous Al₂O₃, WCl₆ converts the oxide: one Al atom leaves with Cl ligands, and the rest of the reagent stays", "sort": "conversion", "process": "A model of a step in thermal atomic layer etching. Materials and reagents are varied systematically, so this pair needn't be a known or workable etch.", "surface": "bare amorphous Al₂O₃. The reacting atom is one of the top Al atoms, chosen for its low coordination. It starts with 3 O as neighbours.", "notation": "Each energy is that of its equation's right side less the left, so it's negative where energy is released. What isn't in square brackets is a gas.", "series": [{"series": "On oxides, WCl₆ converts the oxide: a metal atom leaves with Cl ligands, and the rest of the reagent stays", "what_changes": "the surface", "here": "bare amorphous Al₂O₃"}, {"series": "On bare amorphous Al₂O₃, a reagent converts the oxide: one Al atom leaves with Cl ligands, and the rest of the reagent stays", "what_changes": "the reagent", "here": "WCl₆"}], "method": {"slab": "The slab was cut from a glass that the learned potential PET-MAD-S 1.6 quenched from the melt, and that r²SCAN+rVV10 relaxed to zero stress. Its lower part is held, and carries three split water molecules. That potential placed the water, and annealed the slab, and r²SCAN+rVV10 then chose among several forms. For this record DFT relaxed all but the 52 held atoms of the slab's 99 (Al₃₆H₆O₅₇), in a periodic cell of 10.36 by 10.70 Å at 90° (1.11 nm²) that is 30 Å high.", "dft": "Plane-wave PAW DFT in our DFT code, with a cutoff of 570 eV (around which the plane waves fade out), the Γ point alone, Gaussian smearing of 0.02 eV and a dipole correction. Each gas is one molecule in a box, at the same cutoff. Structures were converged on r²SCAN+rVV10's own forces, to 0.03 eV/Å unless a doubt says otherwise, by our optimiser, in which a learned potential only chooses the next point. Each energy is then a single point with a search for lower electronic states, magnetic ones included. The values in HSE06-D3(BJ), rev-vdW-DF2, RPBE and ωB97M-V are such single points on r²SCAN+rVV10's structures, and not those methods' own minima or saddles. RPBE has no dispersion term, so can put a state that dispersion binds, as it does a large adsorbed molecule, far too high.", "search": "Each changed surface was searched with the potential PET-MAD-S 1.6, learned from r²SCAN without spin, with D3(BJ) added, in 432 relaxations from random starts, short hot dynamics, ligands placed anew and hops of anions. Only forms in which every ligand is whole and bonded to some metal atom or the new centre, and no other metal atom has moved by over 1.6 Å, were counted. Those counts include a deeper search, from new starts and with more moves of anions, for the surface with 1 W in place of its Al atom, and 3 Cl adsorbed. Molecules' shapes and spins were searched with the learned potential OrbMol-v2. DFT relaxed the lowest one or few of each, and its own lowest is given. A lower form may exist."}, "known_errors": ["This sort of step hasn't been checked against measurements on surfaces.", "A search with twice the effort and another seed led DFT to a form of one of the changed surfaces over 0.1 eV lower in 11 of 46 repeated cases (by up to 1.33 eV). Those repeats were made without any deeper search. On halides, slabs with 1.5 to 2.1 times the atoms changed 12 cases' energies by 0.076 eV on average (2.1% of their mean size), and by at most 0.22. VASP, on the same structures and where it found the same total moments, changed 26 cases' energies by 0.035 eV on average (1.3% of their mean size), and by at most 0.18. A finer k-mesh changed 24 cases' energies by 0.007 eV on average (0.2% of their mean size), and by at most 0.08.", "With two or more ligands on the atom, one search alone can miss a far lower form. ", "Molecules and crystals passed our check of the changes between like cases, against measured or tabulated enthalpies, which include the vibrations that these energies lack. r²SCAN+rVV10's mean errors, with their shares of the enthalpies' mean size, were 0.17 eV (5%) for 19 sublimations of halides, 0.10 eV (9%) for 13 gaseous dimers and adducts, 0.31 eV (33%) for 9 gas reactions that each exchange two to four F for Cl (half of it from InF₃ alone) and 0.33 eV (35%) for 4 reactions that form gaseous acetylacetonates. In the first two groups its values mostly lie above the enthalpies. On r²SCAN+rVV10's structures the four shares were 4, 8, 50 and 52% in HSE06-D3(BJ); 11, 10, 39 and 46% in rev-vdW-DF2; 43, 42, 41 and 53% in RPBE; 4, 5, 35 and 24% in ωB97M-V.", "Energies are electronic ones, extrapolated to no smearing, with no zero-point, thermal or entropy terms and no spin–orbit coupling. They hold for this slab and coverage, and the slab's size wasn't varied for this case.", "These are differences between minima. No barrier was calculated, nor any decomposition of the ligands, and each gas is the one written molecule, though some would condense or form larger ones.", "A conversion counts from the free reagent and the bare surface, so it includes the binding of all that stays. The merely adsorbed reagent may lie far lower, so a negative value doesn't show that the oxide is etched."], "doubts": ["This is one patch of 1.1 nm² of one glass, whose sites differ from each other and from other patches'."], "values": [{"quantity": "energy of the conversion", "definition": "[the starting surface] + WCl₆ → [the surface with 1 W in place of its Al atom, and 3 Cl adsorbed] + AlCl₃", "eV": {"r²SCAN+rVV10": -2.63, "HSE06-D3(BJ)": -2.93, "rev-vdW-DF2": -2.35, "RPBE": -2.26, "ωB97M-V": -3.06}, "agreement": "The 4 methods with dispersion agree on the sign, and span 0.71 eV, or 27% of r²SCAN+rVV10's value. RPBE, without dispersion, has the same sign as r²SCAN+rVV10."}], "states": {"about": "All of these are r²SCAN+rVV10's, unless a key names another method. An atom's number is its place in the cell, and a bonded neighbour is any atom within about 1.3 times the sum of the covalent radii. A slab's gap and edges are those of the whole thin slab at its k-points, surface states and underside included, so they aren't the material's own. Where a molecule has no bound empty level, its LUMO is a state of its box. The dipole is the whole cell's, and is positive where its positive end is on top. Numbers differ from state to state. Positions are those of the reacting atom, its ligands and their bonded neighbours, or of the atoms around a vacancy, with the vacuum along +z.", "each": [{"state": "the starting surface", "formula": "Al₃₆H₆O₅₇", "bonded_neighbours_Å": {"Al88": "O71 1.67, O82 1.67, O61 1.76"}, "bonds_that_tie_it_to_the_surface_Å": {"Al88": [1.67, 1.67, 1.76]}, "bader_charges_e": {"Al88": 2.54}, "gap_eV": {"r²SCAN+rVV10": 4.33, "HSE06-D3(BJ)": 5.39}, "band_edges_from_the_vacuum_eV": {"r²SCAN+rVV10": {"highest_filled": -7.2, "lowest_empty": -2.87}, "HSE06-D3(BJ)": {"highest_filled": -8.03, "lowest_empty": -2.64}}, "dipole_e_Å": -0.65, "positions_Å": "O61 0.70 5.59 14.79; O71 -1.60 6.80 16.09; O82 1.18 8.15 15.52; Al88 -0.02 6.99 15.59"}, {"state": "WCl₆", "formula": "WCl₆", "bonded_neighbours_Å": {"W1": "Cl2 2.29, Cl6 2.29, Cl4 2.29, Cl7 2.29, Cl5 2.29, Cl3 2.29"}, "bader_charges_e": {"W1": 2.55, "Cl7": -0.42}}, {"state": "the surface with 1 W in place of its Al atom, and 3 Cl adsorbed", "formula": "Al₃₅WH₆O₅₇Cl₃", "other_starts_relaxed_by_dft_lie_higher_by_eV": [0.14, 0.16], "bonded_neighbours_Å": {"W99": "O71 1.74, O82 1.79, O61 1.98, Cl102 2.27, Cl100 2.28"}, "bonds_that_tie_it_to_the_surface_Å": {"W99": [1.74, 1.79, 1.98]}, "ligands'_bonds_to_metal_atoms_Å": ["Cl: Cl100–W99 2.28", "Cl: Cl101–Al75 2.19", "Cl: Cl102–W99 2.27"], "bader_charges_e": {"W99": 2.88, "Cl100": -0.48, "Cl101": -0.83, "Cl102": -0.46, "sum over the ligands": -1.77}, "gap_eV": {"r²SCAN+rVV10": 2.09, "HSE06-D3(BJ)": 3.14}, "band_edges_from_the_vacuum_eV": {"r²SCAN+rVV10": {"highest_filled": -7.35, "lowest_empty": -5.27}, "HSE06-D3(BJ)": {"highest_filled": -8.12, "lowest_empty": -4.98}}, "dipole_e_Å": -0.62, "positions_Å": "O61 0.71 5.69 14.82; O71 -1.45 6.86 15.95; Al75 -1.64 2.60 15.06; O82 1.26 8.06 15.60; W99 0.24 6.82 16.38; Cl100 0.03 8.03 18.30; Cl101 -3.09 1.98 16.59; Cl102 1.08 5.11 17.61"}, {"state": "AlCl₃", "formula": "AlCl₃", "bonded_neighbours_Å": {"Al1": "Cl3 2.07, Cl2 2.07, Cl4 2.07"}, "bader_charges_e": {"Al1": 2.44, "Cl2": -0.81, "Cl3": -0.81, "Cl4": -0.81}, "homo_lumo_gap_eV": {"r²SCAN+rVV10": 6.52, "HSE06-D3(BJ)": 7.15}, "positions_Å": "Al1 7.82 7.93 7.70; Cl2 9.74 7.46 7.12; Cl3 6.27 7.79 6.35; Cl4 7.44 8.53 9.64"}]}, "run_times": ["r²SCAN+rVV10 relaxation in our DFT code, with the learned potential PET-MAD choosing the steps, 4 runs (99 to 102 atoms): 51 to 90 s each on 16 vCPUs (AMD EPYC, Intel Xeon).", "r²SCAN+rVV10 single point in our DFT code, with a search for lower electronic states, 4 runs (99 to 102 atoms): 62 to 143 s each on 16 vCPUs (AMD EPYC, Intel Xeon, Intel Xeon 6975P-C).", "search for low forms with the learned potential PET-MAD and D3(BJ), 4 runs (101 to 102 atoms): 1,283 to 3,011 s each on 16 vCPUs (AMD EPYC).", "search for low forms with the learned potential PET-MAD and D3(BJ), 2 runs (99 atoms): 2,168 to 2,262 s each on 32 vCPUs (AMD EPYC).", "rev-vdW-DF2 single point in our DFT code, with a search for lower electronic states, 2 runs (99 to 102 atoms): 41 to 57 s each on 16 vCPUs (AMD EPYC).", "RPBE single point in our DFT code, with a search for lower electronic states, 2 runs (99 to 102 atoms): 36 to 43 s each on 16 vCPUs (AMD EPYC, Intel Xeon).", "HSE06-D3(BJ) single point in our DFT code, with a search for lower electronic states (99 atoms): 18 s on one H200.", "ωB97M-V single point in our DFT code, with a search for lower electronic states (99 atoms): 24 s on one H200.", "search for a molecule's low forms with the learned potential OrbMol-v2, 2 runs (4 to 7 atoms): 10 to 17 s each on 8 vCPUs (AMD EPYC, Intel Xeon).", "r²SCAN+rVV10 relaxation of a molecule in our DFT code, with the learned potential OrbMol-v2 choosing the steps, 2 runs (4 to 7 atoms): 15 to 18 s each on 16 vCPUs (AMD EPYC).", "r²SCAN+rVV10 single point of a molecule in our DFT code, with a search for lower electronic states, 2 runs (4 to 7 atoms): 30 to 52 s each on 8 vCPUs (AMD EPYC).", "rev-vdW-DF2 single point of a molecule in our DFT code, with a search for lower electronic states, 2 runs (4 to 7 atoms): 22 to 26 s each on 8 vCPUs (AMD EPYC).", "RPBE single point of a molecule in our DFT code, with a search for lower electronic states, 2 runs (4 to 7 atoms): 10 to 12 s each on 8 vCPUs (AMD EPYC).", "HSE06-D3(BJ) single point of a molecule in our DFT code, with a search for lower electronic states (7 atoms): 8 s on one H200.", "ωB97M-V single point of a molecule in our DFT code, with a search for lower electronic states (7 atoms): 18 s on one H200.", "HSE06-D3(BJ) single point in our DFT code, with a search for lower electronic states (102 atoms): 223 s on 16 vCPUs (Intel Xeon).", "ωB97M-V single point in our DFT code, with a search for lower electronic states (102 atoms): 838 s on 16 vCPUs (Intel Xeon 6975P-C).", "HSE06-D3(BJ) single point of a molecule in our DFT code, with a search for lower electronic states (4 atoms): 23 s on 8 vCPUs (AMD EPYC).", "ωB97M-V single point of a molecule in our DFT code, with a search for lower electronic states (4 atoms): 54 s on 8 vCPUs (AMD EPYC)."]}